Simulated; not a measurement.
{"formula": "GeVO4", "space_group": "Cmmm", "property": "phonon spectrum", "method": {"name": "harmonic phonons by finite displacements in r²SCAN+U", "program": "The DFT code for the forces and phonopy 4.13 for the dynamical matrices, with our own scripts for the force constants, their interpolation and the sums", "known_error": "In our tests of r²SCAN on magnetic insulators, mostly with a U, the highest optical frequency at Γ, without any longitudinal shift, was typically 1% from the measured one and at worst 35% (17 crystals), and the entropy, which lacks the spins' part, up to 22% too low (4). Those tests had phonopy's usual interpolation, and not this one, which hasn't been tested against measurement. It's least sure for the softest sound waves, which it can make too stiff or too soft, and so for the displacements, above all in layers, chains or molecules."}, "notes": ["The force constants are from frozen waves at 8 distinct wavevectors, on a superlattice that is at least 10 Å across.", "The LO–TO splitting is from Born charges and ε∞ found by perturbation theory with PBEsol+U, on the crystal as relaxed in PBEsol+U, with a U of 2.4 eV on V, so the longitudinal modes and the highest frequency are less sure than the rest.", "The sums over the modes are given whether or not the crystal survives to each temperature, and leave out anharmonicity, thermal expansion and the spins' part.", "An instability between the calculated wavevectors could be missed, as could a weak one to a uniform strain.", "The Debye temperature is that of a Debye spectrum with the same mean frequency, and can lie far from the usual one, which rests on the sound waves.", "Wavevectors q are in the reciprocal axes of the conventional cell.", "The remaining notes are on the crystal's structure and ground state.", "r²SCAN+U can choose the wrong magnetic order, or give one to a crystal that really has none.", "A U can give moments to a compound with one d electron that really has none, as it does the metal SrVO₃, and VO₂, whose ions really pair."], "values": {"has_imaginary_modes": false, "highest_frequency_cm-1": 840, "optical_frequencies_at_gamma_cm-1": [163, 169, 181, 340, 401, 405, 405, 474, 475, 526, 530, 594, 610, 684, 829], "frequencies_at_zone_boundary_cm-1": {"q = (1, 0, 0)": [86, 133, 154, 161, 299, 328, 338, 366, 430, 435, 476, 495, 521, 528, 543, 699, 771, 812], "q = (1/2, 1/2, 0)": [147, 157, 206, 208, 266, 293, 330, 344, 422, 435, 448, 477, 543, 567, 606, 623, 804, 840], "q = (1, 0, 1/2)": [164, 207, 241, 269, 278, 294, 313, 344, 388, 399, 455, 485, 511, 569, 606, 631, 721, 791], "q = (1/2, 1/2, 1/2)": [167, 174, 203, 207, 314, 325, 333, 335, 419, 447, 495, 505, 521, 579, 665, 689, 690, 733], "q = (0, 0, 1/2)": [187, 207, 250, 264, 350, 352, 361, 365, 369, 404, 461, 514, 542, 558, 642, 651, 712, 743]}, "dispersion_cm-1": {"(ζ, 0, 0)": {"ζ = 0": [0, 0, 0, 163, 169, 181, 401, 404, 405, 459, 474, 475, 526, 530, 594, 610, 796, 829], "ζ = 1/4*": [50, 72, 130, 175, 179, 196, 377, 402, 407, 451, 469, 475, 528, 531, 591, 618, 795, 832], "ζ = 1/2*": [79, 126, 163, 224, 230, 252, 314, 391, 430, 434, 460, 475, 527, 531, 581, 643, 790, 832], "ζ = 3/4*": [87, 154, 156, 187, 271, 313, 328, 368, 424, 448, 468, 475, 522, 528, 562, 679, 778, 822], "ζ = 1": [86, 133, 154, 161, 299, 328, 338, 366, 430, 435, 476, 495, 521, 528, 543, 699, 771, 812]}, "(0, ζ, 0)": {"ζ = 0": [0, 0, 0, 163, 181, 340, 394, 401, 405, 427, 474, 475, 526, 594, 610, 684, 792, 829], "ζ = 1/4*": [52, 72, 131, 180, 184, 346, 371, 403, 404, 424, 471, 482, 528, 585, 605, 684, 790, 836], "ζ = 1/2*": [96, 121, 173, 230, 232, 289, 353, 396, 421, 436, 461, 494, 534, 563, 583, 687, 783, 838], "ζ = 3/4*": [124, 146, 164, 172, 284, 287, 351, 380, 441, 449, 453, 498, 537, 539, 540, 694, 775, 822], "ζ = 1": [86, 133, 154, 161, 299, 328, 338, 366, 430, 435, 476, 495, 521, 528, 543, 699, 771, 812]}, "(0, 0, ζ)": {"ζ = 0": [0, 0, 0, 163, 169, 193, 340, 405, 405, 474, 475, 526, 530, 580, 610, 684, 741, 829], "ζ = 1/8*": [76, 79, 132, 185, 197, 235, 341, 390, 391, 467, 490, 523, 525, 569, 624, 675, 732, 822], "ζ = 1/4*": [126, 146, 237, 248, 261, 315, 343, 351, 355, 445, 507, 512, 522, 555, 647, 659, 711, 800], "ζ = 3/8*": [162, 187, 293, 296, 298, 330, 334, 349, 381, 408, 480, 509, 545, 548, 647, 657, 701, 767], "ζ = 1/2": [187, 207, 250, 264, 350, 352, 361, 365, 369, 404, 461, 514, 542, 558, 642, 651, 712, 743]}}, "density_of_states": {"bin_width_cm-1": 50, "percent_of_modes": [0, 1, 3, 9, 8, 7, 12, 10, 6, 10, 9, 6, 4, 5, 3, 5, 3]}, "mean_frequency_cm-1": 429, "mean_frequency_by_element_cm-1": {"Ge": 270, "V": 313, "O": 498}, "debye_temperature_of_the_mean_frequency_K": 824, "widest_gap_cm-1": 0, "zero_point_energy_meV_per_atom": 79.9, "vibrational_free_energy_meV_per_atom": {"50 K": 80, "100 K": 79, "200 K": 74, "298 K": 63, "600 K": -5, "1000 K": -149}, "vibrational_entropy_J_per_K_mol_atoms": {"50 K": 0.3, "100 K": 2.1, "200 K": 8.0, "298 K": 14.1, "600 K": 28.3, "1000 K": 40.3}, "isochoric_heat_capacity_J_per_K_mol_atoms": {"50 K": 1.0, "100 K": 4.9, "200 K": 12.7, "298 K": 17.4, "600 K": 22.6, "1000 K": 24.0}, "isochoric_specific_heat_at_298_K_J_per_g_K": 0.558, "mean_on_site_force_constant_N_per_m": {"Ge": 382, "V": 359, "O": 263}, "rms_displacement_along_one_axis_at_298_K_Å": {"Ge": 0.052, "V": 0.056, "O": 0.063}, "rms_displacement_along_one_axis_at_0_K_Å": {"Ge": 0.033, "V": 0.036, "O": 0.05}, "rms_displacement_by_axis_at_298_K_Å": {"Ge": {"a": 0.052, "b": 0.057, "c": 0.048}, "V": {"a": 0.054, "b": 0.06, "c": 0.053}, "O": {"a": 0.065, "b": 0.066, "c": 0.058}}}, "structure": {"cell": {"a": 6.269, "b": 6.276, "c": 2.913}, "sites": [["Ge", "2a", 0, 0, 0], ["V", "2c", 0.5, 0, 0.5], ["O", "4g", 0.2986, 0, 0], ["O", "4j", 0, 0.1958, 0.5]], "relaxed_in": "r²SCAN+U (U = 1 eV on V)", "starting_structure": "a calculated one from the Open Quantum Materials Database"}, "ground_state": {"method": "r²SCAN+U", "program": "dft", "energy_above_hull_meV_per_atom": 6, "magnetic_order": "antiferromagnetic"}, "notes_on_the_results": {"notes": ["For the interpolation, each force constant, apart from the dipoles' part, which is summed by Ewald's method, is shared among its pair's periodic images, with weights that fall as the seventh power of their distance, and the shares are then adjusted to meet Born and Huang's conditions of rotational invariance and zero stress. That leaves the modes at the superlattice's own wavevectors as they were calculated.", "The optical frequencies at Γ are without the shift of the longitudinal modes, which takes none above the highest.", "The zone's boundary is listed only where a wave doubles the cell. The softest mode there has 51% of its kinetic energy on Ge and 44% on V, and moves the atoms mostly along b. V moves furthest.", "The spectrum has no gap wider than 6 cm⁻¹.", "The forces are those of its calculated antiferromagnetic order at 0 K.", "The dispersion's lines are in the reciprocal axes of the conventional cell, and run from Γ up to the wave that doubles the primitive cell. A point with * is interpolated, which is least sure for the lowest branches, and can make a real mode imaginary, or an imaginary one real. At ζ = 0 the longitudinal modes have their shift for that direction."]}, "run_times": {"this_property": ["r²SCAN+U single point (12 atoms, 6×6×6 k-mesh, spin-polarised): 18 s on 4 vCPUs (AMD EPYC).", "r²SCAN+U single point, 43 runs (spin-polarised): from 12 s (12 atoms, 6×6×6 k-mesh) to 53 s (24 atoms, 108 k-points) on 16 vCPUs, summing to 19 min.", "PBEsol+U single point, 5 runs (12 atoms, spin-polarised): from 5 s (72 k-points) to 12 s (7×7×7 k-mesh) on 4 vCPUs (AMD EPYC), summing to 38 s.", "PBEsol+U search for the lowest filling of the orbitals, 2 runs (12 atoms, 3×3×3 k-mesh, spin-polarised, light settings): 3 to 16 s each on 4 vCPUs (AMD EPYC).", "PBEsol+U relaxation (12 atoms, 72 k-points, spin-polarised, 5 steps): 13 s on 4 vCPUs (AMD EPYC).", "PBEsol+U single point with band energies (12 atoms, 7×7×7 k-mesh, bands at 109 k-points, spin-polarised): 9 s on 16 vCPUs (AMD EPYC).", "PBEsol+U single point with band energies (12 atoms, 7×7×7 k-mesh, bands at 54 k-points, spin-polarised): 18 s on 4 vCPUs (AMD EPYC).", "PBEsol+U DFPT permittivity and Born charges with their ground state (12 atoms, 192 k-points, 384-point k-mesh for the field's response in a reduced basis, 640-point k-mesh for the sum of the electric susceptibility, spin-polarised): 3.4 min on 16 vCPUs (AMD EPYC).", "phonopy, phonon spectrum and thermal properties from given force constants (6 atoms): 3 s on 4 vCPUs (AMD EPYC).", "phonopy, phonon spectrum and thermal properties from given force constants (6 atoms): 8 s on 1 vCPU (Intel Xeon).", "phonopy, phonon density of states from given force constants (6 atoms): 3 s on 1 vCPU (Intel Xeon).", "phonopy, phonon dispersion from given force constants (6 atoms): 1 s on 1 vCPU (Intel Xeon).", "Together these used 6.2 vCPU-hours."]}}